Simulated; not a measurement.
{"fragment": "CoH(PF3)4", "formula": "CoP4HF12", "covered_by": "PF3*, 4 in the cell, or 2.6 a nm²", "face": "CoSi(100)", "about": "Part of a network of reactions for the thermal atomic layer deposition of CoSi on itself. The slab was cut from the crystal at rev-vdW-DF2's lattice (a = 4.419 Å), and is 7.5 Å thick, with its lowest 50% of atoms held and Co and Si outermost. In rev-vdW-DF2 it had the lowest surface energy, by only 1 to 3%, of 29 endings of 6 low-index faces that aren't polar, each in its smallest cell, at chemical potentials midway between those of the film's equilibria with its two neighbouring solids. In rev-vdW-DF2's tests of this slab with Cl, CO and an adatom, a finer k-mesh than the energies' moved an energy of adsorption by up to 0.008 eV (0.5%), a wider cell (where the site was the same) by 0.005 eV (0.3%), and more held layers by 0.01 eV (0.7%), where the percentages are of those energies' mean size. The clean slab has no moment in rev-vdW-DF2, but r²SCAN+rVV10 has a magnetic state that is 20 meV an atom lower, which isn't used.", "method": "Plane-wave PAW DFT in our DFT code. rev-vdW-DF2 made the structures and vibrations, from starts that learned potentials proposed, and r²SCAN+rVV10, optB88-vdW and RPBE are single points on those structures. optB88-vdW is close kin to rev-vdW-DF2, so their agreement shows little. RPBE has no dispersion, so it binds large fragments too weakly, to the slab and to each other. A star marks what is adsorbed. Energies are electronic, with no zero-point energy unless they say so. PET-MAD ran with D3 dispersion. The slab is Co64Si64, with its lowest 64 atoms held, in a cell of 1.56 nm² by 27.5 Å, with a dipole correction. Its k-mesh is 2×2 shifted for structures and 2×2 shifted for energies, which are extrapolated from a Gaussian smearing of 0.2 eV. Each energy had a search for lower electronic states. rev-vdW-DF2's also tested for a magnet, and the other methods have spin only where it found one. In a bond or a structure the slab's atoms are marked (s) and the layer's (l), and z is from the slab's highest atom under the layer alone. Atoms count as bonded within 1.22 times the sum of their covalent radii plus 0.1 Å, and hollows of different stacking aren't told apart. Wavenumbers are with the slab held still, so by the reduced mass the stretch of a bond to one of its atoms is too low, by up to about half where that atom is much the lighter. The layer is held still too, so the stretch of a heavy atom's bond to one of its light atoms can be several times too low. The layer's copies are spectators, and whatever the equation names is added to them. Every structure has that same count, which stay whole on the slab but are arranged anew, and its energy is taken against the layer alone, as its own search arranged it, which needn't be the lowest way. What is added can squeeze the spectators into the rest of a small cell, which can cost more than on a wide face at this coverage. Only a metal atom that is added, bare or in a complex, may bond to spectators, and not if one of its ligands is their like. Any other bond to one counts as another species, and so as another step. Whether such a layer would form, or last at a process's temperature, isn't tested here.", "the_layer_alone_in_rev-vdW-DF2": {"copies_by_their_bonds": {"P to 1 Co": 4}}, "known_errors": ["Against 9 binding energies of H, O and small molecules on Ru, Rh and Ir, derived from measurements, the mean absolute error was 0.33 eV (29% of the mean size) in rev-vdW-DF2, 0.49 (43%) in r²SCAN+rVV10, 0.33 (29%) in optB88-vdW and 0.29 (25%) in RPBE. In rev-vdW-DF2, all of them were too strong. RPBE's error is mostly that of NH₃ and two alkanes, which it binds too weakly or not at all. In rev-vdW-DF2, 7 differences between them of over 0.2 eV (0.61 on average) were 25% off, and 100% had the right sign. So rev-vdW-DF2 missed our pass mark (0.2 eV and 25%, with differences under 50% off and 85% right in sign). Trends between faces are barely tested. No measured case had a halogen, a precursor or a large ligand, or was on Mo or a compound.", "In all 26 whole reactions that were checked against tabulated enthalpies (of metal halides, carbonyls and RuO₄), all four methods put the way from the gaseous precursor to the film too far uphill, by a mean 1.6 to 1.9 eV a molecule (47% to 57% of the mean size). Their spread doesn't show this error, and how it's shared among the steps is unknown.", "That check is of clean faces. Among spectators only two values were checked, water's binding among O on Ru and CO's barrier to burning among O on Rh (with 0.44 of a layer, against the measured 0.5), and the mean absolute error was 0.18 eV (20% of the mean size) in rev-vdW-DF2, 0.33 (37%) in r²SCAN+rVV10, 0.18 (21%) in optB88-vdW and 0.27 (30%) in RPBE. These are too few for a pass.", "A lower arrangement may exist. A fragment that is no step's reactant has seldom had such a start.", "Of 161 random states and tops on covered faces, a search twice as long from another seed found one lower by over 0.1 eV for 29 (18%), by 1.12 eV at most, and only a higher one for 25. It found one for 1 of the 2 that had none.", "In 14 random cases with no spin in the narrower cells, VASP's r²SCAN+rVV10 gave the saddles' heights over their two ends within 0.008 eV of this program's on average (1.0% of their mean size), and 0.04 eV at worst."], "search": "The learned potential PET-MAD relaxed 56 starts, and then 32 changes to the lowest. The starts brought the free molecule down onto the layer or into a hole in it, or took its poses from the clean face, so a lower form may lie behind a barrier. Another learned potential relaxed the lowest again. DFT relaxed 5 of the proposed structures.", "reaction": "CoH(PF3)4(g) → CoH(PF3)4*", "its_energy_eV": {"covered": {"rev-vdW-DF2": -0.78, "r²SCAN+rVV10": -1.03, "optB88-vdW": -1.12, "RPBE": 0.51, "range": "1.63 eV, 190% of their mean size (0.34 eV without RPBE)", "signs": "differ, but only by RPBE's"}, "clean": {"rev-vdW-DF2": -0.72, "r²SCAN+rVV10": -0.84, "optB88-vdW": -0.95, "RPBE": 0.58}}, "rise_from_the_clean_face_eV": {"rev-vdW-DF2": -0.07, "r²SCAN+rVV10": -0.19, "optB88-vdW": -0.17, "RPBE": -0.07, "range": "0.12 eV, 96% of their mean size (0.12 eV without RPBE)", "signs": "agree"}, "in_rev-vdW-DF2": {"bonded": "no bond to the slab", "bonded_on_the_clean_face": "no bond to the slab", "bonds_to_the_slab_Å": "none, and the nearest contact is 2.60 Å", "own_bonds_Å": {"Co1–P3": 2.07, "F2–P3": 1.58, "P3–F4": 1.58, "P3–F5": 1.58, "Co1–P7": 2.08, "F6–P7": 1.57, "P7–F8": 1.57, "P7–F9": 1.57, "Co1–P11": 2.06, "F10–P11": 1.59, "P11–F12": 1.58, "P11–F13": 1.58, "Co1–P15": 2.06, "F14–P15": 1.59, "P15–F16": 1.58, "P15–F17": 1.58, "Co1–H18": 1.51}, "bader_charge_e": -0.12, "bader_charges_e": {"Co1": 0.01, "F2": -0.79, "P3": 2.38, "F4": -0.8, "F5": -0.81, "F6": -0.78, "P7": 2.42, "F8": -0.79, "F9": -0.79, "F10": -0.81, "P11": 2.38, "F12": -0.79, "F13": -0.8, "F14": -0.81, "P15": 2.37, "F16": -0.79, "F17": -0.8}, "work_function_eV": {"the_layer_alone": 5.37, "with_it": 5.08}, "moment_of_the_cell_μB": 0.01, "wavenumbers_cm-1": "10 18 23 29 32 34 38 45 47 55 59 65 72 75 83 178 182 183 205 210 215 216 223 225 325 330 333 341 345 347 355 357 387 388 397 484 486 500 506 613 647 771 778 801 810 816 818 826 832 847 862 865 893 1834", "to_the_nearest_spectators_Å": ["F10–F(l) 2.96", "F17–F(l) 3.02", "F14–F(l) 3.21"], "structure_Å": "Co1 0.00 0.00 3.95; F2 -0.89 -2.91 4.86; P3 -0.78 -1.89 3.66; F4 -2.25 -2.04 3.12; F5 -0.08 -2.87 2.62; F6 0.88 -1.05 6.79; P7 0.02 0.02 6.03; F8 0.54 1.31 6.76; F9 -1.33 -0.16 6.81; F10 -0.67 2.77 2.65; P11 -1.22 1.62 3.61; F12 -1.73 2.55 4.78; F13 -2.61 1.41 2.88; F14 2.78 -0.62 2.58; P15 2.00 0.33 3.59; F16 3.06 0.32 4.75; F17 2.42 1.70 2.92; H18 -0.04 -0.01 2.44; F(l) -2.42 5.15 2.79; F(l) 1.91 4.68 2.99; F(l) 4.18 -3.50 2.86"}, "doubts": ["Some of these results are doubtful; see the notes after them."], "notes_on_the_results": {"doubts": ["CoH(PF3)4* has a moment, but r²SCAN+rVV10 would make the whole slab a magnet. So that method ran without spin, and its energy includes rev-vdW-DF2's change with spin, of -0.00 eV."]}, "run_times": ["a search for a fragment's layers with the learned potential PET-MAD (172 atoms): 5,455 s on 16 vCPUs (Intel Xeon).", "anneals by molecular dynamics, and relaxations with a learned potential, and not DFT (144 atoms): 70 s on one shared H100.", "relaxations with a learned potential, and not DFT, 2 runs (144 to 162 atoms): 2 to 3 s each on one shared H100.", "rev-vdW-DF2 relaxation of a slab in our DFT code, 9 runs (144 to 162 atoms): 100 to 4,471 s each on 16 vCPUs (AMD EPYC, Intel Xeon).", "rev-vdW-DF2 single point on a slab in our DFT code, with a search for lower electronic states, 5 runs (144 to 162 atoms): 56 to 2,224 s each on 16 vCPUs (AMD EPYC).", "a search for a fragment's poses with the learned potential PET-MAD (146 atoms): 1,573 s on 16 vCPUs (AMD EPYC).", "a search for a fragment's poses among spectators with the learned potential PET-MAD (162 atoms): 847 s on 16 vCPUs (Intel Xeon).", "r²SCAN+rVV10 single point on a slab in our DFT code, with a search for lower electronic states, 2 runs (144 to 162 atoms): 299 to 318 s each on 16 vCPUs (AMD EPYC).", "optB88-vdW single point on a slab in our DFT code, with a search for lower electronic states, 2 runs (144 to 162 atoms): 142 to 846 s each on 16 vCPUs (AMD EPYC, Intel Xeon).", "RPBE single point on a slab in our DFT code, with a search for lower electronic states, 2 runs (144 to 162 atoms): 43 to 979 s each on 16 vCPUs (AMD EPYC, Intel Xeon).", "rev-vdW-DF2 force constants of an adsorbate by finite differences in our DFT code, 3 runs (162 atoms): 2,427 to 8,083 s each on 16 vCPUs (AMD EPYC, Intel Xeon)."]}